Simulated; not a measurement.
{"formula": "Ni3Al2", "space_group": "Fdd2", "property": "optical response and colour of a metal", "method": {"name": "r²SCAN", "program": "dft", "known_error": "In our tests on 21 metals, its reflectance near 633 nm missed the measured one by 4 percentage points in the median, but by 19 to 28 in copper, TiN and AuAl₂, and in an earlier test by 38 in VN."}, "notes": ["The spectrum is that of independent particles, without local fields or spin–orbit coupling. The free electrons' damping isn't calculated, but taken as 0.1 eV. The transitions between bands are smeared by 0.1 eV, and their lifetimes, which would smooth peaks and dips, are left out.", "A reflectance is a flat surface's at normal incidence, and the colour is that of its mirror reflection in daylight. They and ε are means over polarisations. The film is free-standing and has that mean ε, and the sunlight is AM1.5G. The sphere is far smaller than the wavelength, and a value for a range is a mean over photon energy.", "The lowest plasmon is taken as the first energy at which ε₁ rises through zero with an ε₂ under 2, or under 5 if that zero is sharp. The strongest peak of energy loss can lie far higher. Over 8 eV ε₁ often grazes zero, so the plasmon can be many eV wide, and another zero could have counted. Its energy hasn't been tested against measurement."], "caution": "The crystal's structure or ground state is in some doubt; see the notes after the results.", "values": {"unscreened_plasma_energy_of_free_electrons_eV": 3.67, "least_unscreened_plasma_energy_over_polarisations_eV": 2.68, "polarisation_of_plasmon_and_onset": "along c", "lowest_plasmon_eV": 18.29, "interband_onset_eV": null, "reflectance_percent": {"450 nm": 42, "550 nm": 51, "633 nm": 53, "650 nm": 53}, "permittivity_at_633_nm": {"ε1": -1.2, "ε2": 18}, "interband_ε2": {"0.5 eV": 92, "0.75 eV": 50, "1 eV": 33, "1.25 eV": 22, "1.5 eV": 19, "2 eV": 17, "3 eV": 11, "5 eV": 9.8}, "plasmonic_quality_−ε1/ε2_at_633_nm": 0.07, "colour_CIELAB": {"L*": 76, "a*": -1, "b*": 8, "C*": 8}, "sunlight_absorbed_by_an_opaque_piece_percent": 43, "daylight_through_a_10_nm_film_percent": 29, "width_of_hyperbolic_range_eV": 0.0, "absorption_of_a_small_sphere_in_water_um2_per_um3": {"400 to 700 nm": 19, "700 to 1350 nm": 6.3}, "mean_interband_ε2_from_800_to_2500_nm": 39}, "structure": {"cell": {"a": 8.431, "b": 11.904, "c": 4.601}, "sites": [["Ni", "8a", 0, 0, 0], ["Ni", "16b", 0.0457, 0.1017, 0.4613], ["Al", "16b", 0.0361, 0.1973, 0.9352]], "relaxed_in": "r²SCAN", "starting_structure": "a calculated one from the Alexandria database"}, "ground_state": {"method": "r²SCAN", "program": "dft", "energy_above_hull_meV_per_atom": 72, "magnetic_order": "none"}, "notes_on_the_results": {"notes": ["The free electrons' plasma energy is 3.67 eV (2.7 along a, 3.8 along b and 4.4 along c). The plasmon is given for light polarised along c, where the crystal conducts best. That polarisation's ε₁ first rises through zero at 1.46 eV, but with an ε₂ of 14 that is too damped to count as a plasmon. The lowest zero that is sharp, or has little loss, is the plasmon at 18.29 eV.", "Up to 8 eV, the mean ε₂ of the transitions between bands has a local peak of 12 at 4.5 eV. For light polarised along c, the ε₂ of the transitions between bands is already over 1 at 0.3 eV, the lowest energy that is looked at, so no onset is given. A clear window, in which it stays under 1 just above the plasmon, is looked for only where the plasmon lies under 5 eV.", "At 633 nm, depending on the polarisation, it reflects 57% along a, 52% along b and 49% along c, a contrast of 8 points.", "The absorption of a small sphere of it in water has no strong, clear peak between 0.5 and 5 eV, but rises to 51 μm² per μm³ by 5 eV. The sphere's plasmon needs ε₁ near −3.5 and a small ε₂.", "From 2.19 eV to 2.77 eV, ε₁ is negative for one polarisation and positive for another, and that is the widest of several such stretches. But to count as hyperbolic it has to be larger in size than ε₂ in both, and no such range is 0.05 eV wide. Within that stretch it comes nearest at 2.71 eV, where ε is −0.60 + 12i along a, 0.21 + 10i along b and 0.45 + 10i along c.", "The remaining notes are on the crystal's structure and ground state.", "Another structure of this formula, one from the Materials Project in space group P4/mmm, lies 12 meV per atom below the crystal."]}, "run_times": {"this_property": ["r²SCAN single point with independent-particle optics (10 atoms, 500 k-points, 250-point k-mesh for the optics, 130 bands, k·p interpolation between the k-points): 3.3 min on 4 vCPUs (Intel Xeon)."]}}